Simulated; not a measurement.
{"formula": "Ta6IrSb", "space_group": "Pm-3", "property": "plasma frequency and Fermi velocity", "method": {"name": "r²SCAN", "program": "The DFT code and BoltzTraP2 26.3.1", "known_error": "In our tests on 28 metals, its plasma frequencies missed the measured ones by 13% in the median and were mostly too high, most of all in the magnets Fe and FeSn, at 1.7 and 2.6 times the measured."}, "notes": ["BoltzTraP2 interpolated the bands from 4255 irreducible k-points. The sums over the Fermi surface are at 300 K, without spin–orbit coupling. The plasma frequency is Drude's, unscreened. All electrons are taken to have one mean free path λ, which isn't calculated. Correlations that make electrons heavier are left out."], "caution": "The crystal's structure or ground state is in some doubt; see the notes after the results.", "values": {"plasma_frequency_eV": 2.09, "rms_fermi_velocity_1e5_m_per_s": 2.12, "resistivity_times_mean_free_path_1e-16_ohm_m2": 27.2}, "structure": {"cell": {"a": 5.212}, "sites": [["Ta", "6f", 0.246, 0, 0.5], ["Ir", "1a", 0, 0, 0], ["Sb", "1b", 0.5, 0.5, 0.5]], "relaxed_in": "r²SCAN", "starting_structure": "a calculated one from the Open Quantum Materials Database"}, "ground_state": {"method": "r²SCAN", "program": "dft", "energy_above_hull_meV_per_atom": 88, "magnetic_order": "none"}, "notes_on_the_results": {"notes": ["On their own k-mesh, these sums have 0.66 states per eV and atom at the Fermi level.", "The remaining notes are on the crystal's structure and ground state.", "Spin–orbit coupling takes the ground state's density of states at the Fermi level from 0.74 to 0.33 per eV per atom. So large a change may come from a sharp peak, and is then unreliable."]}, "run_times": {"this_property": ["r²SCAN single point with band energies, 2 runs (8 atoms, 432 k-points): 15 s (bands at 38 k-points) and 21 s (bands at 90 k-points) on 4 vCPUs (Intel Xeon).", "r²SCAN single point with band energies, 11 runs (8 atoms, 432 k-points): from 7 s (bands at 226 k-points) to 42 s (bands at 1,418 k-points) on 16 vCPUs, summing to 3.5 min.", "BoltzTraP2, band interpolation and Boltzmann transport, 5 runs (8 atoms, 6 bands): from 5 s (38 irreducible k-points) to 30 s (1,482 irreducible k-points) on 4 vCPUs (AMD EPYC), summing to 56 s.", "BoltzTraP2, band interpolation and Boltzmann transport (8 atoms, 6 bands, 4,255 irreducible k-points): 1.7 min on 32 vCPUs (Intel Xeon).", "Together these used 2.0 vCPU-hours."]}}